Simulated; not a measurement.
{"formula": "Y2BiF11", "space_group": "Ibam", "property": "refractive index and optical absorption", "method": {"name": "r²SCAN by independent particles, moved to HSE06's gap, without excitons, local fields, phonons or spin–orbit coupling", "program": "dft", "known_error": "In our tests on 54 crystals with direct gaps over 1.2 eV, it missed the refractive index measured below the gap by 3% on average, while Abbe numbers were about a quarter too high, and absorption near the edge was often only half the measured."}, "notes": ["If p, d or f levels of Bi form a band edge, spin–orbit coupling mixes them, which can brighten a weak or forbidden transition, though not one that parity forbids, and can shrink the spread between polarisations.", "The onsets share the error of HSE06's gap. In our tests on 150 semiconductors to which it gave 1 to 4 eV, HSE06 missed the measured gap by 0.3 eV on average, and was up to about 1 eV too narrow in ionic ones.", "The remaining notes are on the crystal's structure and ground state.", "The gap of a halide in r²SCAN is typically 25 to 35% too narrow, by our tests."], "caution": "Some of these results are doubtful; see the notes after them.", "values": {"refractive_index_at_long_wavelengths": 1.53, "electronic_permittivity": 2.36, "refractive_index_at_589_nm": 1.56, "refractive_index_at_589_nm_by_polarisation": {"along a": 1.59, "along b": 1.57, "along c": 1.52}, "birefringence_at_long_wavelengths": 0.066, "birefringence_at_589_nm": 0.07, "abbe_number": 29, "onset_of_direct_absorption_at_1_per_μm_eV": 3.9, "onset_above_band_gap_eV": 0.63, "onset_of_direct_absorption_at_10_per_μm_eV": 4.18, "direct_absorption_at_589_nm_per_μm": 0, "efficiency_of_an_ideal_solar_cell_0.5_μm_thick_by_direct_absorption_percent": 0.5}, "structure": {"cell": {"a": 7.938, "b": 10.213, "c": 10.694}, "sites": [["Y", "8j", 0.1362, 0.3182, 0], ["Bi", "4a", 0, 0, 0.25], ["F", "4d", 0.5, 0, 0], ["F", "8j", 0.1291, 0.7209, 0], ["F", "16k", 0.0919, 0.1637, 0.1504], ["F", "16k", 0.2049, 0.064, 0.3585]], "relaxed_in": "r²SCAN", "starting_structure": "a calculated one from the Alexandria database"}, "ground_state": {"method": "r²SCAN", "program": "dft", "energy_above_hull_meV_per_atom": 73, "magnetic_order": "none"}, "notes_on_the_results": {"notes": ["Every transition is moved up by 1.33 eV, which makes the least direct gap 3.32 eV, as in HSE06. The band gap in HSE06 is 3.28 eV, and without phonons nothing is absorbed between the two.", "The transition across r²SCAN's least direct gap, at Γ, is weak: its Kane energy 2|p|²/m is 0.02 eV, as a mean over polarisations (0.00 along a, 0.05 along b and 0.00 along c). No transition at that point up to 3.0 eV higher has a mean Kane energy of 1 eV.", "Direct absorption that is under 1 per μm, but can still matter in a thick piece, begins at the least direct gap of 3.32 eV.", "Some polarisation reaches 1 per μm at 3.61 eV, but from 3.67 to 3.86 eV none does, and only at 4.01 eV do they all. By axis, it is first reached at 3.86 eV along a, 3.92 eV along b and 3.61 eV along c. In between, the strongest absorption falls back to 0.17 per μm, at 3.80 eV.", "Up to 10 eV, the mean ε₂, smoothed by 0.1 eV, has peaks of 0.75 at 4.2 eV and 4.0 at 8.1 eV.", "Spin–orbit coupling, which is left out, widens the least direct gap by 0.05 eV, and may move the onsets by as much.", "A weaker band lies below the main absorption, and the onset at 1 per μm may be either's."]}, "run_times": {"this_property": ["HSE06 single point with band energies (28 atoms, 3×3×3 k-mesh, bands at 6 k-points): 37 s on 16 vCPUs (AMD EPYC).", "r²SCAN single point with independent-particle optics (28 atoms, 45 k-points, 224 bands, k·p interpolation between the k-points): 1.7 min on 4 vCPUs (AMD EPYC).", "r²SCAN single point with independent-particle optics (28 atoms, 45 k-points, 1 k-point for the optics, 61 empty bands): 35 s on 4 vCPUs (AMD EPYC).", "Together these used 19 vCPU-minutes."]}}